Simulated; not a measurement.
{"formula": "KFe3(SeO4)2(OH)6", "space_group": "R-3m", "property": "band gap", "method": {"name": "HSE06, without phonons or spin–orbit coupling", "program": "dft", "known_error": "In our tests on 44 magnetic insulators of 3d metals, HSE06 missed the measured gap, mostly an edge of absorption, by 0.7 eV on average, and was usually too wide."}, "notes": ["The least direct gap is taken within one spin.", "Excitations within a partly filled d shell can absorb light far below this gap.", "Coordinates of k are in the reciprocal axes of the conventional cell.", "The remaining notes are on the crystal's structure and ground state.", "r²SCAN+U can choose the wrong magnetic order, or give one to a crystal that really has none."], "caution": "The crystal's structure or ground state is in some doubt; see the notes after the results.", "structure": {"cell": {"a": 7.427, "c": 17.516}, "sites": [["K", "3a", 0, 0, 0], ["Fe", "9d", 0.5, 0, 0.5], ["H", "18h", 0.1383, 0.8617, 0.55], ["Se", "6c", 0, 0, 0.312], ["O", "6c", 0, 0, 0.4052], ["O", "18h", 0.121, 0.879, 0.7199], ["O", "18h", 0.1258, 0.8742, 0.1393]], "relaxed_in": "r²SCAN+U (U = 2.5 eV on Fe)", "starting_structure": "a measured one from the Crystallography Open Database"}, "values": {"band_gap_eV": 3.27, "gap_type": "between opposite spins", "valence_top_at": "zone-boundary point k = (0, 0.5, 1)", "conduction_bottom_at": "zone-boundary point k = (0, 0, 1.5)", "least_direct_gap_eV": 3.44, "least_direct_gap_at": "zone-boundary point k = (0, 0.5, 1)", "sizes_of_the_largest_moments_within_atomic_spheres_μB": {"Fe": 4.08}}, "ground_state": {"method": "r²SCAN+U", "program": "dft", "energy_above_hull_meV_per_atom": 0, "band_gap_eV": 2.22, "magnetic_order": "ferrimagnetic", "kind_of_order_is_decided_in_this_method": false}, "notes_on_the_results": {"notes": ["The valence top is in the majority spin, and the conduction bottom in the other.", "The remaining notes are on the crystal's structure and ground state.", "The magnetic order is undecided, since the lowest states are too close to rank with confidence.", "The gap depends on the order: in r²SCAN+U and on the same k-points, another state, with opposed spins and no net moment, has a gap that is 0.34 eV wider.", "A non-collinear magnetic order, of which none was calculated, is likely to be lower.", "In its magnetic order, a distortion shifts atoms by up to 0.01 Å, which is averaged out in the structure that is given."]}, "run_times": {"this_property": ["HSE06 single point with band energies (26 atoms, 3×3×3 k-mesh, bands at 7 k-points, spin-polarised): 61 s on 16 vCPUs (AMD EPYC)."]}}